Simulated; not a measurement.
{"formula": "Ca10Pt7Si3", "space_group": "P6_3/mcm", "property": "optical response and colour of a metal", "method": {"name": "r²SCAN", "program": "dft", "known_error": "In our tests on 21 metals, its reflectance near 633 nm missed the measured one by 4 percentage points in the median, but by 19 to 28 in copper, TiN and AuAl₂, and in an earlier test by 38 in VN."}, "notes": ["The spectrum is that of independent particles, without local fields or spin–orbit coupling. The free electrons' damping isn't calculated, but taken as 0.1 eV. The transitions between bands are smeared by 0.1 eV, and their lifetimes, which would smooth peaks and dips, are left out.", "A reflectance is a flat surface's at normal incidence, and the colour is that of its mirror reflection in daylight. They and ε are means over polarisations. The film is free-standing and has that mean ε, and the sunlight is AM1.5G. The sphere is far smaller than the wavelength, and a value for a range is a mean over photon energy.", "The lowest plasmon is taken as the first energy at which ε₁ rises through zero with an ε₂ under 2, or under 5 if that zero is sharp. The strongest peak of energy loss can lie far higher. Over 8 eV ε₁ often grazes zero, so the plasmon can be many eV wide, and another zero could have counted. Its energy hasn't been tested against measurement."], "structure": {"cell": {"a": 8.754, "c": 13.852}, "sites": [["Ca", "4c", "1/3", "2/3", 0.25], ["Ca", "4d", "1/3", "2/3", 0], ["Ca", "12k", 0.2592, 0, 0.1071], ["Pt", "2a", 0, 0, 0.25], ["Pt", "12k", 0.4078, 0, 0.5977], ["Si", "6g", 0.7145, 0, 0.25]], "relaxed_in": "r²SCAN", "starting_structure": "a measured one from the Crystallography Open Database"}, "values": {"unscreened_plasma_energy_of_free_electrons_eV": 1.21, "least_unscreened_plasma_energy_over_polarisations_eV": 1.06, "polarisation_of_plasmon_and_onset": "along c", "lowest_plasmon_eV": 10.35, "interband_onset_eV": null, "reflectance_percent": {"450 nm": 38, "550 nm": 57, "633 nm": 62, "650 nm": 62}, "permittivity_at_633_nm": {"ε1": -8.1, "ε2": 16}, "interband_ε2": {"0.5 eV": 57, "0.75 eV": 35, "1 eV": 35, "1.25 eV": 35, "1.5 eV": 26, "2 eV": 15, "3 eV": 7.1, "5 eV": 5.3}, "plasmonic_quality_−ε1/ε2_at_633_nm": 0.51, "colour_CIELAB": {"L*": 80, "a*": -2, "b*": 18, "C*": 18}, "sunlight_absorbed_by_an_opaque_piece_percent": 44, "daylight_through_a_10_nm_film_percent": 37, "width_of_hyperbolic_range_eV": 0.0, "absorption_of_a_small_sphere_in_water_um2_per_um3": {"400 to 700 nm": 26, "700 to 1350 nm": 4.9}, "mean_interband_ε2_from_800_to_2500_nm": 35}, "ground_state": {"method": "r²SCAN", "program": "dft", "energy_above_hull_meV_per_atom": 0, "magnetic_order": "none"}, "notes_on_the_results": {"notes": ["The free electrons' plasma energy is 1.21 eV (1.1 across c and 1.5 along c). The plasmon is given for light polarised along c, where the crystal conducts best. That polarisation's ε₁ first rises through zero at 7.32 eV, but with an ε₂ of 2.5 that is too damped to count as a plasmon. With such a loss a zero counts only if its width is under a fifth of its energy, and this one's width is 4.42 eV. The lowest zero that is sharp, or has little loss, is the plasmon at 10.35 eV.", "For light polarised along c, the ε₂ of the transitions between bands is already over 1 at 0.3 eV, the lowest energy that is looked at, so no onset is given. A clear window, in which it stays under 1 just above the plasmon, is looked for only where the plasmon lies under 5 eV.", "At 633 nm, by axis, ε is −3.6 + 16i across c and −17 + 15i along c. Depending on the polarisation, it reflects 55% across c and 75% along c, a contrast of 20 points.", "The absorption of a small sphere of it in water has no strong, clear peak between 0.5 and 5 eV, but rises to 78 μm² per μm³ by 5 eV. The sphere's plasmon needs ε₁ near −3.5 and a small ε₂.", "From 2.65 eV to 4.41 eV, ε₁ is negative for one polarisation and positive for another, and that is the widest of several such stretches. But to count as hyperbolic it has to be larger in size than ε₂ in both, and no such range is 0.05 eV wide. Within that stretch it comes nearest at 3.87 eV, where ε is 2.3 + 8.1i across c and −1.8 + 6.2i along c."]}, "run_times": {"this_property": ["r²SCAN single point with independent-particle optics (40 atoms, 100 k-points, 665 bands, k·p interpolation between the k-points): 3.4 min on 16 vCPUs (AMD EPYC)."]}}